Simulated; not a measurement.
{"formula": "NiPt2F11", "space_group": "Ibam", "property": "magnetic moments under pressure", "method": {"name": "r²SCAN+U+rVV10 (U = 2.4 eV on Ni), from cells of slightly less and more volume with the shape and atoms relaxed, at 0 K", "program": "dft", "known_error": "In our tests of r²SCAN on three strongly magnetic metals, the net moment's fall with pressure was within 12% of the measured one in two of them, but three times too small in YFe₂, and in 29 crystals whose d ln m/d ln V was 1 or more, another meta-GGA found no magnetic order in half, and typically differed by a factor of two in the rest."}, "notes": ["Its molecules, chains or layers are only weakly bound to one another, so the modulus, and any slope per GPa, is rough.", "The values leave out spin–orbit coupling.", "The remaining notes are on the crystal's structure and ground state.", "r²SCAN+U+rVV10 can choose the wrong magnetic order, or give one to a crystal that really has none."], "caution": "Some of these results are doubtful; see the notes after them.", "structure": {"cell": {"a": 8.341, "b": 8.86, "c": 9.875}, "sites": [["Ni", "4a", 0, 0, 0.25], ["Pt", "8j", 0.1789, 0.3469, 0], ["F", "4d", 0.5, 0, 0], ["F", "8j", 0.1706, 0.6965, 0], ["F", "16k", 0.0715, 0.2378, 0.1395], ["F", "16k", 0.1954, 0.0431, 0.3661]], "relaxed_in": "r²SCAN+U+rVV10 (U = 2.4 eV on Ni)", "starting_structure": "a calculated one from the Alexandria database"}, "values": {"log_moment_slope_with_log_volume": 0.0, "hydrostatic_bulk_modulus_GPa": 57.7}, "ground_state": {"method": "r²SCAN+U+rVV10", "program": "dft", "energy_above_hull_meV_per_atom": 161, "magnetic_order": "ferromagnetic", "kind_of_order_is_decided_in_this_method": false}, "notes_on_the_results": {"notes": ["With 2% less and more volume (steps of 0.02 in ln V), and the shape and atoms relaxed, in the same magnetic order, the pressure changes by +1.31 and −1.00 GPa, which is a bulk modulus of 57.7 GPa. Each 1% of volume changes a by 0.07%, b by 0.48% and c by 0.45%.", "The integral of the spin density's size, which is 0.22 μB per atom, changes by −0.01% when squeezed and by +0.01% when stretched, so d ln m/d ln V is 0.00. The net moment doesn't change.", "Its elastic constants didn't settle whether the structure is mechanically stable, and these results are for it with its symmetry kept.", "The remaining notes are on the crystal's structure and ground state.", "Started from a learned potential's guess instead, DFT relaxes the crystal into another form, with space group C2 and 14.02 Å³ per atom, which is 55 meV per atom lower, and which the energy above the hull doesn't count.", "The magnetic order is undecided, since the lowest states are too close to rank with confidence.", "The ground state's Fermi level lies about 0.2 eV below a gap of about 1.8 eV, with 2 holes between them for every 28 atoms.", "The crystal comes out as a metal with its U, which suits insulators: a U favours moments, and an order of charges or orbitals that would open a gap can be missed."]}, "run_times": {"this_property": ["r²SCAN+U+rVV10 relaxation in a fixed cell, 6 runs (28 atoms, 256 k-points, spin-polarised): from 64 s (1 step) to 2.5 min (5 steps) on 16 vCPUs (Intel Xeon), summing to 11 min."]}}